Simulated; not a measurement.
{"formula": "Ca2SiS4", "space_group": "Pnma", "property": "pair of antisites", "of": {"defect": "Ca and Si on each other's sites", "charge": 0}, "method": {"name": "r²SCAN supercell, relaxed in a fixed cell", "program": "dft", "known_error": "It wasn't checked against measurement; in our tests larger cells changed it by up to 0.52 eV, and may change it by more where the two atoms aren't neighbours or leave their sites."}, "notes": ["Two nearby atoms of unlike elements, from among Ca and Si, were exchanged in a supercell of 84 atoms that repeats every 10.3 Å, and all atoms were relaxed in the fixed cell.", "Only the neutral defect was calculated, though in a crystal with a gap a charged one may cost less.", "An element's sites are numbered in the order in which the structure lists them.", "The remaining notes are on the crystal's structure and ground state.", "The gap in r²SCAN is typically 20 to 30% too narrow, by our tests."], "caution": "The crystal's structure or ground state is in some doubt; see the notes after the results.", "structure": {"cell": {"a": 13.585, "b": 8.19, "c": 6.218}, "sites": [["Ca", "4a", 0, 0, 0], ["Ca", "4c", 0.227, 0.25, 0.4828], ["Si", "4c", 0.4067, 0.25, 0.9055], ["S", "4c", 0.0532, 0.25, 0.7223], ["S", "4c", 0.4074, 0.25, 0.2455], ["S", "8d", 0.167, 0.5438, 0.2688]], "relaxed_in": "r²SCAN", "starting_structure": "a calculated one from the Materials Project"}, "values": {"energy_to_exchange_two_nearby_atoms_eV": 3.41}, "ground_state": {"method": "r²SCAN", "program": "dft", "energy_above_hull_meV_per_atom": 0, "magnetic_order": "none"}, "notes_on_the_results": {"notes": ["The cheapest pair is Ca1–Si (3.49 Å), whose exchange takes 3.41 eV.", "The mean distance to the atoms that were nearest to each site goes from 2.83 to 2.66 Å with Si on Ca1's site (6 S, which end at 2.10 to 3.71 Å) and from 2.13 to 2.66 Å with Ca on Si's site (4 S, which end at 2.52 to 2.79 Å). Those atoms are each site's nearest before the swap, and needn't be so afterwards. The distances that shorten by 0.4 Å or more, to under 3.6 Å, are 2 S–Si from 2.81 to 2.11 Å, 1 S–Si from 2.88 to 2.22 Å, 1 S–Si from 2.77 to 2.22 Å, 1 S–S from 4.44 to 3.29 Å, 1 S–S from 3.86 to 3.36 Å and 1 S–S from 4.13 to 3.45 Å. In all, 1 Si and 3 S move by 0.7 to 1.1 Å.", "The crystal's gap in r²SCAN is 3.54 eV, and the swap leaves no level deep in it, and no free electrons or holes. Its empty levels lie down to about 0.3 eV under the conduction band, and its filled levels lie up to about 0.1 eV above the valence band.", "A learned potential (PET-OMat) gave DFT its first guess. It also pushed the atoms around this pair to look for other minima, and the lowest that it reached in that way led DFT to the same energy as another starting structure. A further pair was relaxed only with that potential, which puts Ca2–Si (3.59 Å) higher, though it can misrank them.", "The remaining notes are on the crystal's structure and ground state.", "Learned potentials relaxed some other structures of this formula and put them higher, and DFT didn't calculate them, so one may still be lower."]}, "run_times": {"this_property": ["The learned potential PET-OMat, relaxations of a supercell with an antisite pair (84 atoms, 2 defect positions): 68 s on 16 vCPUs (Intel Xeon).", "r²SCAN relaxation in a fixed cell, 3 runs (84 atoms, 4 k-points): from 33 s (6 steps) to 47 s (10 steps) on 16 vCPUs (AMD EPYC), summing to 1.9 min.", "r²SCAN single point, 5 runs (84 atoms): from 34 s (4 k-points, spin-polarised) to 49 s (12 k-points) on 16 vCPUs (AMD EPYC), summing to 3.4 min.", "r²SCAN single point, 2 runs (28 atoms): 16 s (12 k-points) and 32 s (36 k-points) on 4 vCPUs (AMD EPYC).", "Together these used 1.8 vCPU-hours.", "Its runs, timed or not, include those on the perfect crystal."]}}